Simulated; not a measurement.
{"material": "amorphous Hf₈₅Sc₈Si₇ oxynitride with 12% N", "family": "amorphous high-κ oxides", "design": {"base": "Hf", "second": "Si", "second_percent": 7, "third": "Sc", "third_percent": 8, "fourth": null, "fourth_percent": 0, "nitrogen": 12}, "nominal_atomic_percent": {"Hf": 29.83, "N": 7.79, "O": 57.11, "Sc": 2.81, "Si": 2.46}, "method": "One cell of this glass, which learned potentials quenched from the melt and DFT then relaxed. One cell's values scatter about the glass's. Springs kept the hot anions from pairing. So fast a quench leaves more disorder than a real glass has, and the composition may really crystallise or unmix. VASP then calculated the cells in r²SCAN+rVV10 at one k-point, without spin. A cell counts as relaxed if no force is over 0.15 eV/Å. A learned potential proposes how the ions follow a strain or a field, and directions in which it slides are pinned. That can leave one cell's modulus a fifth too high. The moduli are Voigt's averages, an upper bound. Neighbours are counted within 1.32 times the cation's usual distance to its three nearest anions, and their means are over the cations. The mean bond length averages each kind of bond's median. The formation energy is from the elements' crystals and molecules, whose runs had their own cutoff and k-meshes, with no correction. The electrons' responses are plain r²SCAN's. The spectrum is of independent electrons on a finer mesh, with the empty bands raised by HSE06's shift. Tauc's line is fitted where α is 30,000 to 200,000 per cm, and no gap is given where it ends well below the cells' lowest transitions. The index is at 633 nm, from ε∞ in a finite field, with that spectrum's dispersion.", "check_against_measurements": {"summary": "Against measurements on dense films and bulk glasses of oxides and oxynitrides, this method's mean error, and its root-mean-square error in a change, were: density 1% low and 5% (45 cases); Young's modulus 18% low and 21% (29 cases); index 1% high and 3% (34 cases); dielectric constant κ 3% low and 37% (76 cases); Tauc gap 13% low and 23% (31 cases, and 1 with no value). Over amorphous materials of all sorts, they were 1% high and 2% for 50 bond lengths, and 1% high and 13% for 53 coordination numbers. No formation energy or thermal conductivity was compared.", "properties": {"density": {"bar": "met", "least_change_taken_as_resolved": "12%"}, "Young's modulus": {"bar": "missed, with an error in a change of 21% (23% among films), against a bar of 11% and 64% for predicting no change", "least_change_taken_as_resolved": "26%"}, "refractive index": {"bar": "missed, with an error in a change of 4.1% among films, against a bar of 3.5% and 19% for predicting no change", "least_change_taken_as_resolved": "7%"}, "dielectric constant κ": {"bar": "missed, with an error in a change of 37% (45% among films), against a bar of 15% and 90% for predicting no change", "least_change_taken_as_resolved": "57%"}, "Tauc gap": {"bar": "missed, with an error in a change of 23%, against a bar of 9% and 39% for predicting no change", "least_change_taken_as_resolved": "26%"}, "mean bond length": {"bar": "missed, with an error in a change of 2.7% among films, against a bar of 2% and 22% for predicting no change", "least_change_taken_as_resolved": "4%"}, "mean coordination number": {"bar": "missed, with an error in a change of 13% (15% among films), against a bar of 10% and 69% for predicting no change", "least_change_taken_as_resolved": "17%"}}}, "atoms_in_the_cell": {"Hf": 29, "N": 8, "O": 55, "Sc": 2, "Si": 3}, "density_g_per_cm3": 8.638, "youngs_modulus_gpa": 126.922, "mean_coordination": 5.824, "mean_bond_length_angstrom": 2.075, "formation_energy_ev_per_atom": -3.384, "bulk_modulus_gpa": 120.642, "shear_modulus_gpa": 47.907, "failures": [], "structure_from_the_learned_potential": {"cubic_cell_side_angstrom": 10.722, "positions_angstrom": {"Hf": [[3.984, 1.204, 10.67], [2.019, 7.88, 2.529], [9.521, 5.406, 3.342], [1.865, 5.408, 6.96], [6.127, 3.019, 2.493], [10.359, 7.789, 6.701], [8.758, 2.072, 4.212], [2.42, 9.817, 5.805], [2.448, 4.381, 3.569], [4.975, 9.842, 7.853], [10.143, 8.326, 0.764], [5.003, 8.974, 0.337], [6.584, 6.262, 8.112], [2.797, 2.182, 6.552], [9.064, 4.445, 6.462], [1.942, 7.914, 9.623], [8.493, 0.936, 0.719], [3.126, 4.639, 9.915], [7.288, 7.431, 4.597], [7.63, 6.017, 1.021], [3.142, 0.638, 2.935], [4.623, 6.123, 2.056], [6.681, 2.082, 6.873], [3.979, 7.141, 5.261], [6.33, 3.718, 9.946], [0.602, 2.726, 1.562], [9.854, 0.462, 6.669], [9.596, 5.913, 9.312], [0.562, 2.718, 8.951]], "N": [[10.245, 4.293, 8.252], [10.33, 1.542, 10.482], [0.63, 9.509, 10.307], [9.766, 0.382, 4.693], [2.858, 6.429, 3.579], [8.691, 2.207, 6.45], [7.653, 5.332, 9.757], [2.36, 6.094, 8.801]], "O": [[2.272, 2.564, 2.758], [4.397, 3.002, 9.961], [9.222, 9.962, 1.62], [3.702, 7.828, 1.375], [2.364, 3.521, 8.083], [9.575, 2.129, 2.279], [5.099, 5.298, 9.085], [5.949, 4.69, 1.22], [6.024, 7.234, 0.837], [2.139, 1.08, 9.862], [5.449, 7.044, 3.745], [8.236, 7.075, 2.758], [5.173, 10.722, 9.721], [3.82, 5.43, 6.193], [7.285, 1.125, 2.883], [0.151, 7.41, 8.62], [2.486, 9.425, 3.757], [0.6, 4.578, 2.649], [8.657, 8.042, 10.045], [9.006, 9.46, 7.677], [6.329, 0.158, 6.912], [8.145, 5.633, 4.91], [0.604, 9.611, 6.552], [7.241, 9.426, 3.914], [6.318, 9.985, 1.478], [4.568, 1.912, 1.836], [3.337, 0.284, 7.308], [2.036, 7.507, 6.165], [3.827, 8.616, 9.296], [0.761, 1.552, 7.261], [2.502, 0.952, 4.925], [3.24, 5.045, 1.146], [1.314, 0.704, 1.575], [4.648, 4.299, 3.504], [6.592, 8.477, 8.603], [4.739, 2.775, 6.329], [9.76, 3.783, 4.61], [1.367, 3.66, 10.601], [4.937, 0.054, 3.694], [8.639, 6.518, 7.532], [6.86, 2.318, 8.75], [0.017, 8.09, 2.794], [3.614, 10.308, 1.169], [1.301, 7.284, 0.673], [9.675, 6.175, 0.674], [6.776, 2.987, 4.518], [8.162, 4.459, 2.347], [4.248, 8.927, 6.144], [6.007, 6.843, 6.186], [7.072, 2.438, 0.687], [9.116, 8.177, 5.187], [6.959, 4.432, 7.007], [7.968, 10.559, 9.842], [0.018, 5.855, 6.039], [2.025, 3.78, 5.424]], "Sc": [[5.553, 4.456, 5.454], [9.372, 9.469, 3.613]], "Si": [[0.89, 0.358, 10.714], [8.087, 9.193, 9.011], [6.358, 10.461, 3.023]]}}, "structure_relaxed_by_dft": {"cubic_cell_side_angstrom": 10.683, "positions_angstrom": {"Hf": [[3.958, 1.182, 10.642], [2.014, 7.879, 2.486], [9.516, 5.448, 3.35], [1.771, 5.363, 6.968], [6.093, 3.016, 2.507], [10.339, 7.785, 6.656], [8.74, 2.099, 4.182], [2.429, 9.807, 5.787], [2.43, 4.381, 3.567], [4.976, 9.82, 7.808], [10.093, 8.272, 0.779], [5.002, 8.931, 0.312], [6.587, 6.228, 8.103], [2.78, 2.194, 6.532], [9.034, 4.455, 6.417], [1.971, 7.88, 9.604], [8.439, 0.92, 0.745], [3.115, 4.596, 9.883], [7.219, 7.405, 4.589], [7.602, 5.968, 1.031], [3.101, 0.65, 2.927], [4.599, 6.102, 2.037], [6.673, 2.077, 6.826], [3.923, 7.107, 5.263], [6.317, 3.674, 9.904], [0.599, 2.738, 1.555], [9.809, 0.469, 6.644], [9.624, 5.889, 9.287], [0.554, 2.702, 8.91]], "N": [[10.324, 4.338, 8.128], [10.268, 1.53, 10.432], [0.631, 9.454, 10.288], [9.736, 0.397, 4.665], [2.837, 6.43, 3.547], [8.693, 2.234, 6.415], [7.683, 5.262, 9.72], [2.373, 6.071, 8.781]], "O": [[2.254, 2.568, 2.752], [4.387, 2.965, 9.915], [9.185, 9.911, 1.629], [3.653, 7.756, 1.261], [2.367, 3.506, 8.088], [9.539, 2.121, 2.254], [5.099, 5.281, 9.074], [5.925, 4.666, 1.218], [6.01, 7.205, 0.826], [2.112, 1.097, 9.82], [5.396, 7.025, 3.725], [8.188, 7.068, 2.742], [5.161, 0.007, 9.68], [3.747, 5.384, 6.163], [7.262, 1.128, 2.886], [0.203, 7.379, 8.555], [2.476, 9.396, 3.745], [0.597, 4.57, 2.639], [8.664, 7.976, 9.978], [8.993, 9.411, 7.647], [6.37, 0.143, 6.876], [8.091, 5.627, 4.892], [0.597, 9.604, 6.48], [7.196, 9.395, 3.913], [6.291, 9.973, 1.47], [4.542, 1.907, 1.837], [3.34, 0.299, 7.286], [2.005, 7.493, 6.16], [3.846, 8.587, 9.229], [0.775, 1.546, 7.228], [2.5, 0.973, 4.906], [3.22, 4.973, 1.172], [1.309, 0.701, 1.568], [4.629, 4.288, 3.506], [6.578, 8.439, 8.575], [4.72, 2.772, 6.344], [9.735, 3.802, 4.578], [1.308, 3.686, 10.552], [4.904, 0.08, 3.7], [8.638, 6.48, 7.52], [6.883, 2.281, 8.713], [0.009, 8.004, 2.812], [3.597, 10.242, 1.172], [1.255, 7.22, 0.661], [9.641, 6.133, 0.699], [6.745, 2.968, 4.538], [8.131, 4.444, 2.382], [4.237, 8.893, 6.136], [5.951, 6.776, 6.177], [7.032, 2.421, 0.7], [9.053, 8.144, 5.174], [6.94, 4.41, 6.99], [7.946, 10.497, 9.824], [0.001, 5.872, 5.908], [1.973, 3.76, 5.421]], "Sc": [[5.513, 4.449, 5.466], [9.329, 9.422, 3.615]], "Si": [[0.865, 0.354, 10.668], [8.071, 9.148, 8.974], [6.319, 10.436, 3.023]]}}, "run_times": ["melt and quench on the learned potential PET-MAD-S 1.6 (with VASP's single points, to correct its pressure), 6 runs (97 to 102 atoms): 6,273 to 10,234 s each on 4 vCPUs (AMD EPYC).", "r²SCAN+rVV10 relaxation in VASP, 6 runs (97 to 102 atoms): 388 to 1,663 s each on 16 vCPUs (AMD EPYC, Intel Xeon).", "r²SCAN response to a field in VASP, 4 runs (97 to 102 atoms): 2,013 to 4,810 s each on 16 vCPUs (AMD EPYC).", "r²SCAN+rVV10 force constants in VASP, 4 runs (97 to 102 atoms): 610 to 2,033 s each on 16 vCPUs (AMD EPYC, Intel Xeon).", "r²SCAN+rVV10 elastic constants in VASP, 6 runs (97 to 102 atoms): 929 to 1,859 s each on 16 vCPUs (AMD EPYC, Intel Xeon).", "HSE06 levels in VASP, 4 runs (97 to 102 atoms): 282 to 388 s each on 16 vCPUs (AMD EPYC).", "r²SCAN optical spectrum in VASP, 4 runs (97 to 102 atoms): 679 to 1,154 s each on 16 vCPUs (AMD EPYC, Intel Xeon)."]}